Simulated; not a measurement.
{"formula": "Yb2CdGe2", "space_group": "P4/mbm", "property": "relaxed structure and formation energy", "method": {"name": "r²SCAN", "program": "our DFT code", "known_error": "On alloys and other crystals with few anions or none in our tests, it missed measured formation enthalpies by 0.05 eV per atom and volumes by 1.5% on average."}, "notes": ["A learned potential took the relaxation's first steps, and DFT finished it. No distortion of lower symmetry was looked for, except any that an order of spins or orbitals brings, so the crystal may be unstable against one.", "The hull is built from a list of measured and predicted phases of these elements, in the same method. Most of those were relaxed by a learned potential and then loosely by DFT, which in a few left the potential's cell as it was.", "The states at the Fermi level are averaged over about 0.1 eV.", "The formation energy is relative to fcc Yb, hcp Cd and diamond Ge.", "Our list of phases has no other structure of this formula, so none was compared.", "r²SCAN binds trivalent Yb too weakly, by about 0.6 eV for each Yb atom beyond its usual error, and divalent YbCl₂ by 0.4, in our tests against measurement. It also puts Yb's filled 4f levels too high, which narrows the gap of a compound of divalent Yb or closes it."], "structure": {"cell": {"a": 7.271, "c": 4.251}, "sites": [["Yb", "4g", 0.175, 0.675, 0], ["Cd", "2b", 0, 0, 0.5], ["Ge", "4h", 0.3782, 0.8782, 0.5]], "relaxed_in": "r²SCAN", "before_relaxation": {"source": "a calculated one from the Materials Project", "space_group": "P4/mbm", "cell": {"a": 7.342, "c": 4.383}, "sites": [["Yb", "4g", 0.1735, 0.6735, 0], ["Cd", "2b", 0, 0, 0.5], ["Ge", "4h", 0.3762, 0.8762, 0.5]]}}, "values": {"formation_energy_eV_per_atom": -0.672, "energy_above_hull_meV_per_atom": 20, "cohesive_energy_eV_per_atom": 3.25, "band_gap_eV": 0.0, "states_at_fermi_level_per_eV_per_atom": 0.83, "unenhanced_sommerfeld_coefficient_mJ_per_K2_per_mol_of_atoms": 1.95, "density_g_per_cm3": 8.92, "volume_Å3_per_atom": 22.48, "magnetic_order": "none", "formation_energy_with_spin_orbit_eV_per_atom": -0.691, "band_gap_with_spin_orbit_eV": 0.0, "states_at_fermi_level_with_spin_orbit_per_eV_per_atom": null, "dimensions_of_bonding": 3, "is_polar": false, "nearest_neighbours_Å": {"Ge–Ge": 2.5, "Cd–Ge": 2.89, "Yb–Ge": 2.98}, "neighbours": {"Yb": "6 Ge (2 at 2.98 and 4 at 3.05 Å), 4 Cd at 3.42 Å and 1 Yb at 3.60 Å", "Cd": "4 Ge at 2.89 Å and 8 Yb at 3.42 Å", "Ge": "1 Ge at 2.50 Å, 2 Cd at 2.89 Å and 6 Yb (2 at 2.98 and 4 at 3.05 Å)"}, "lowest_mixture_of_other_formulas": [{"formula": "YbCdGe", "space_group": "P-62m", "share_of_atoms": 0.6, "formation_energy_eV_per_atom": -0.603, "structure_is_from": "the Materials Project"}, {"formula": "YbGe", "space_group": "Cmcm", "share_of_atoms": 0.4, "formation_energy_eV_per_atom": -0.823, "structure_is_by_analogy": true}], "energy_above_that_mixture_meV_per_atom": 20}, "notes_on_the_results": {"notes": ["The values with spin–orbit coupling rest on a further run, with no atom moved. All the others leave it out. In our tests on six compounds, our DFT code and VASP differed by 0.01 eV per atom on average in the coupling's effect on the formation energy. The states vary steeply with energy near the Fermi level, so their average can be far from the density at that level itself.", "The relaxed crystal is itself among the listed phases, one from the Materials Project, and the Materials Project or the COD lists a sample in its space group.", "No lower state came from starting with parallel or opposed spins. The first, coarse run had moments, which died in the relaxation."]}, "run_times": {"relaxation_and_ground_state": ["Our DFT code, r²SCAN single point, 10 runs: from 18 s (10 atoms, 144 k-points, light settings) to 9.8 min (10 atoms, 144 k-points, spin-polarised, light settings) on 4 vCPUs (AMD EPYC), summing to 27 min.", "Our DFT code, r²SCAN single point (20 atoms, 72 k-points, spin-polarised, light settings): 84 s on 16 vCPUs (AMD EPYC).", "Our DFT code, r²SCAN relaxation, 2 runs (10 atoms, 144 k-points, spin-polarised, 6 steps): 2.3 to 4.4 min each on 16 vCPUs (AMD EPYC).", "Our DFT code, r²SCAN single point with band energies (10 atoms, 192 k-points, bands at 118 k-points): 11 s on 16 vCPUs (AMD EPYC).", "Our DFT code, r²SCAN single point with density of states (10 atoms, 108 k-points, 864-point k-mesh for the density of states): 37 s on 4 vCPUs (AMD EPYC).", "Our DFT code, r²SCAN+SOC single point with density of states (10 atoms, 108 k-points, 864-point k-mesh for the density of states): 2.9 min on 16 vCPUs (AMD EPYC).", "Together these used 4.8 vCPU-hours."]}}